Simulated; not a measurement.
{"formula": "V2O2F3", "space_group": "Cc", "property": "electric field gradients and quadrupole couplings", "method": {"name": "r²SCAN+U (U = 1 eV on V)", "program": "dft", "known_error": "In our tests on 74 crystals, none a known magnet or with a U, 83 quadrupole couplings lay typically 10% from the measured ones, but small ones can be far off, and in four salts with nearly degenerate d orbitals Fe's Mössbauer splittings were mostly 1.6 to 3 times too large."}, "notes": ["The gradients are for atoms at rest. Vzz is the tensor's principal value of largest size. A coupling is the size of eQVzz/h, for the isotope's tabulated quadrupole moment Q (Stone, IAEA, INDC(NDS)-0833, 2021). A site's number counts its element's sites in the structure's order.", "The gradients are those of the magnetic state, whose order, uneven filling of the orbitals or slight distortion can give a site a gradient or an asymmetry that the structure's symmetry forbids. Where it makes a site's atoms differ, the largest is given. An NQR line leaves out the hyperfine field of that order, which would split it.", "The remaining notes are on the crystal's structure and ground state.", "In our tests on five chlorides and bromides, the gap in r²SCAN with a U was up to 1.5 eV too narrow. We have tested no fluoride, whose gap may be several eV too narrow.", "r²SCAN+U can choose the wrong magnetic order, or give one to a crystal that really has none."], "caution": "Some of these results are doubtful; see the notes after them.", "values": {"sites": {"V1": {"Vzz_1e21_V_per_m2": 5.04, "asymmetry": 0.42, "Vzz_axis": "at 20° to its shortest bond (to O)", "isotope": "51V", "quadrupole_coupling_size_MHz": 6.34, "highest_NQR_line_MHz": 1.33}, "V2": {"Vzz_1e21_V_per_m2": -8.35, "asymmetry": 0.58, "Vzz_axis": "towards a neighbouring O", "isotope": "51V", "quadrupole_coupling_size_MHz": 10.5, "highest_NQR_line_MHz": 2.17}, "O1": {"Vzz_1e21_V_per_m2": -2.68, "asymmetry": 0.88, "isotope": "17O", "quadrupole_coupling_size_MHz": 1.66, "highest_NQR_line_MHz": 0.447}, "O2": {"Vzz_1e21_V_per_m2": -1.3, "asymmetry": 0.79, "isotope": "17O", "quadrupole_coupling_size_MHz": 0.808, "highest_NQR_line_MHz": 0.221}, "F1": {"Vzz_1e21_V_per_m2": -8.13, "asymmetry": 0.77}, "F2": {"Vzz_1e21_V_per_m2": 11.4, "asymmetry": 0.34}, "F3": {"Vzz_1e21_V_per_m2": -7.15, "asymmetry": 0.72}}}, "structure": {"cell": {"a": 9.677, "b": 5.036, "c": 7.126, "beta": 110.75}, "sites": [["V", "4a", 0, 0.0128, 0], ["V", "4a", 0.0907, 0.4866, 0.2395], ["O", "4a", 0.0036, 0.1676, 0.2675], ["O", "4a", 0.0794, 0.3133, 0.9754], ["F", "4a", 0.1736, 0.1841, 0.656], ["F", "4a", 0.2947, 0.389, 0.3687], ["F", "4a", 0.4174, 0.1865, 0.0814]], "relaxed_in": "r²SCAN+U (U = 1 eV on V)", "starting_structure": "a calculated one from the Alexandria database"}, "ground_state": {"method": "r²SCAN+U", "program": "dft", "energy_above_hull_meV_per_atom": 40, "magnetic_order": "antiferromagnetic"}, "notes_on_the_results": {"notes": ["By Löwdin's projections, V1's d orbitals hold 3.10 electrons, and dxy + dx²−y² − (dxz + dyz)/2 − dz² is +0.45, with z along the axis of Vzz; V2's d orbitals hold 3.17 electrons, and dxy + dx²−y² − (dxz + dyz)/2 − dz² is −0.64, with z along the axis of Vzz. These counts move charge from anions to cations, so they compare only between sites with like neighbours, and to about 0.03 electron. A positive imbalance makes Vzz more positive, but uneven p orbitals, which aren't counted, often outweigh it.", "Where the asymmetry is near 1, Vzz's sign and axis say little.", "The remaining notes are on the crystal's structure and ground state.", "Another structure of this formula, one built by analogy with a form of Nb₂O₂F₃, in space group C2/c, lies 29 meV per atom below the crystal.", "The electrons with a U may settle in several states, and this is the lowest that a search found in this cell."]}, "run_times": {"this_property": ["r²SCAN+U single point with electric field gradients (28 atoms, 120 k-points, spin-polarised): 39 s on 16 vCPUs (AMD EPYC).", "r²SCAN+U single point (28 atoms, 120 k-points, spin-polarised): 70 s on 16 vCPUs (AMD EPYC).", "Together these used 29 vCPU-minutes."]}}